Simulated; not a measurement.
{"formula": "RbLiAmO3", "space_group": "Cmcm", "property": "relaxed structure and formation energy", "method": {"name": "r²SCAN", "program": "dft", "known_error": "On compounds of Pa to Cm in our tests, with or without rVV10, it missed over 50 measured formation enthalpies by 0.07 to 0.08 eV per atom and 147 volumes by 2.2% on average."}, "notes": ["DFT took every step of the relaxation. No distortion of lower symmetry was looked for, except any that an order of spins or orbitals brings, so the crystal may be unstable against one.", "The values with spin–orbit coupling rest on a further run, with no atom moved and the spins started along c. All the others leave it out. With Pa to Cm we haven't tested the coupling's effect on the formation energy against measurement, and it can differ much between functionals and between programs.", "The hull is built from a list of measured and predicted phases of these elements, in the same method. Most of those were relaxed by a learned potential and then loosely by DFT, which in a few left the potential's cell as it was.", "In our tests the cohesive energies of Th to Cm missed by up to 1 eV per atom.", "The density takes Am's mass number as 243.", "The states at the Fermi level are averaged over about 0.1 eV.", "A label such as O1 counts that element's sites, in the structure's order.", "Our list of phases has no other structure of this formula, so none was compared.", "Nearly all the compounds of Am from which the hull is built are copies of like elements' compounds, so a missing competing phase is likelier than usual.", "A partly filled 5f shell has several states in r²SCAN, and a calculation can end in one that is up to 0.1 eV per atom above the lowest, with another gap and another ranking of the magnetic orders. In our tests against measurement, r²SCAN bound trivalent americium too weakly, by about 0.8 eV for each Am atom, and tetravalent by 0.4. So it can make americium divalent where it really isn't.", "The moments on americium are the spins alone, without the orbital moment, which opposes the spin and is usually as large or larger. The real moments on americium, and their order, may be quite different, or they may vanish.", "Americium has no stable isotope, so this crystal is radioactive.", "r²SCAN can give a metal moments that are too large, or that the real one lacks, and can choose the wrong order."], "caution": "Some of these results are doubtful; see the notes after them.", "structure": {"cell": {"a": 3.517, "b": 12.221, "c": 8.91}, "sites": [["Rb", "4c", 0, 0.2666, 0.25], ["Li", "4c", 0, 0.5424, 0.25], ["Am", "4a", 0, 0, 0], ["O", "4c", 0, 0.9662, 0.25], ["O", "8f", 0, 0.3948, 0.5541]], "relaxed_in": "r²SCAN", "before_relaxation": {"source": "a guess, made by putting other elements into another crystal's structure, with its cell estimated from like compounds, by learned potentials and a fit to DFT's volumes", "left_out_as_compressed": true, "compared_with": "the relaxed cell, which is over 3% larger"}}, "values": {"formation_energy_eV_per_atom": -2.424, "energy_above_hull_meV_per_atom": 0, "cohesive_energy_eV_per_atom": 4.61, "band_gap_eV": 0.0, "states_at_fermi_level_per_eV_per_atom": 0.27, "unenhanced_sommerfeld_coefficient_mJ_per_K2_per_mol_of_atoms": 0.63, "density_g_per_cm3": 6.65, "volume_Å3_per_atom": 15.96, "magnetic_order": "ferromagnetic", "kind_of_order_is_decided_in_this_method": false, "net_moment_μB_per_formula_unit": 5.0, "formation_energy_with_spin_orbit_eV_per_atom": -2.488, "band_gap_with_spin_orbit_eV": 0.0, "states_at_fermi_level_with_spin_orbit_per_eV_per_atom": 0.28, "dimensions_of_bonding": 3, "is_polar": false, "nearest_neighbours_Å": {"Li–O": 1.91, "Am–O": 2.23, "Rb–O": 3.01}, "neighbours": {"Rb": "8 O (2 at 3.01, 2 at 3.13 and 4 at 3.17 Å) [1 more O at 3.67 Å]", "Li": "4 O (2 at 1.91 and 2 at 1.99 Å) [LiO₄, with angles of 101, 124 and 133°]", "Am": "6 O (4 at 2.23 and 2 at 2.27 Å) [AmO₆ octahedron, angles 76 to 104°]", "O1": "2 Li at 1.99 Å (124° apart), 2 Am at 2.27 Å and 2 Rb at 3.01 Å", "O2": "1 Li at 1.91 Å, 2 Am at 2.23 Å and 3 Rb (1 at 3.13 and 2 at 3.17 Å)"}, "shortest_distances_of_other_pairs_Å": {"Li–Am": 2.89, "Rb–Li": 3.26, "Rb–Rb": 3.52, "Li–Li": 3.52, "Am–Am": 3.52, "Rb–Am": 3.95}, "lowest_mixture_of_other_formulas": [{"formula": "Rb3AmO4", "space_group": "P2/c", "share_of_atoms": 0.296, "formation_energy_eV_per_atom": -2.048, "structure_is_by_analogy": true}, {"formula": "Am11O20", "space_group": "P-1", "share_of_atoms": 0.287, "formation_energy_eV_per_atom": -3.176, "structure_is_by_analogy": true}, {"formula": "Li2O", "space_group": "Fm-3m", "share_of_atoms": 0.25, "formation_energy_eV_per_atom": -1.982, "structure_is_from": "the Materials Project"}, {"formula": "Rb2AmO3", "space_group": "C2/m", "share_of_atoms": 0.167, "formation_energy_eV_per_atom": -2.236, "structure_is_by_analogy": true}], "energy_above_that_mixture_meV_per_atom": -38}, "notes_on_the_results": {"notes": ["Through its 4 O, Li shares edges with 4 Am, and corners with 2 Li (Li–O–Li 124°). Through its 6 O, Am shares edges with 4 Li and 2 Am, and corners with 2 Am (Am–O–Am 159°). That count leaves out Rb.", "The formation energy is relative to bcc Rb, bcc Li, distorted double hcp Am (antiferromagnetic in r²SCAN, unlike the real metal) and O₂ molecules.", "The relaxed crystal is itself among the listed phases, one built by analogy with a form of RbLiCeO₃.", "The magnetic order is undecided, since the lowest states are too close to rank with confidence.", "Its electrons could fill whole bands, but these overlap the next by at least 0.93 eV. r²SCAN puts the filled 5f levels of americium too high and the empty ones too low, which can close a gap, and then makes its magnetic order unreliable. Such salts are usually insulators, so the real crystal may well have a gap."]}, "run_times": {"relaxation_and_ground_state": ["r²SCAN single point, 8 runs (12 atoms, spin-polarised): from 40 s (120 k-points, light settings) to 84 s (144 k-points, light settings) on 4 vCPUs (Intel Xeon), summing to 7.1 min.", "r²SCAN single point, 12 runs (spin-polarised): from 10 s (24 atoms, 60 k-points, light settings) to 83 s (24 atoms, 270 k-points) on 16 vCPUs, summing to 8.0 min.", "r²SCAN relaxation, 3 runs (spin-polarised): from 1.9 min (12 atoms, 540 k-points, 4 steps) to 5.5 min (24 atoms, 270 k-points, 4 steps) on 16 vCPUs (Intel Xeon), summing to 9.4 min.", "r²SCAN single point with band energies, 2 runs (12 atoms, 540 k-points, spin-polarised): 26 s (bands at 209 k-points) and 26 s (bands at 52 k-points) on 16 vCPUs (AMD EPYC).", "r²SCAN single point with density of states (12 atoms, 108 k-points, 864-point k-mesh for the density of states, spin-polarised): 46 s on 16 vCPUs (Intel Xeon).", "r²SCAN+SOC single point with density of states (12 atoms, 108 k-points, 864-point k-mesh for the density of states): 3.9 min on 16 vCPUs (Intel Xeon).", "Together these used 6.6 vCPU-hours."]}}